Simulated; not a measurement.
{"formula": "VAl3", "space_group": "I4/mmm", "property": "relaxed structure and ground state", "method": {"name": "AM05", "program": "VASP 6.6.1", "in_general": "The crystal is relaxed with density functional theory in VASP, a plane-wave PAW code, using AM05, a GGA functional, with spin. DFT starts from a learned potential's guess (PET-MAD or PET-OMat) where that lies near the starting structure, and from the starting structure too where the guess goes far. A few collinear magnetic orders are tried wherever a moment survives, and the relaxation keeps the starting symmetry unless such an order lowers it. All this is at 0 K, for perfectly ordered crystals, without zero-point energy, spin–orbit coupling, a Hubbard U or long-range dispersion forces. VASP gives the energies, forces and stresses, and our own optimiser moves the atoms and the cell, with the stress corrected for the finite cutoff."}, "structure": {"cell": {"a": 3.738, "c": 8.242}, "sites": [["V", "2a", 0, 0, 0], ["Al", "2b", 0, 0, 0.5], ["Al", "4d", 0, 0.5, 0.25]], "relaxed_in": "AM05", "starting_structure": "a calculated one from the Materials Project", "before_relaxation": {"space_group": "I4/mmm", "cell": {"a": 3.741, "c": 8.238}, "sites": [["V", "2a", 0, 0, 0], ["Al", "2b", 0, 0, 0.5], ["Al", "4d", 0, 0.5, 0.25]]}}, "values": {"volume_Å3_per_atom": 14.4, "density_g_per_cm3": 3.8, "formation_energy_eV_per_atom": -0.285, "band_gap_eV": 0.0, "magnetic_order": "none"}, "notes_on_the_results": {"notes": ["Relaxed VAl₃: space group I4/mmm, 4 atoms in the primitive cell, 14.40 Å³ per atom, 3.80 g/cm³", "Neighbours: V has 12 Al (4 at 2.64 and 8 at 2.78 Å) [cuboctahedron]. Al1 has 4 V at 2.64 Å and 8 Al at 2.78 Å [cuboctahedron]. Al2 has 8 Al (4 at 2.64 and 4 at 2.78 Å) and 4 V at 2.78 Å [cuboctahedron]. The shortest V–V distance is 3.74 Å.", "Formation energy: −0.285 eV per atom, from bcc V (space group Im-3m) and fcc Al (space group Fm-3m).", "Magnetism: no moments. No lower state came from starting with parallel spins.", "Band gap (AM05): none, as the valence and conduction bands overlap, by at least 0.18 eV. The density of states at the Fermi level, averaged over about 0.1 eV, is 0.22 per eV per atom."]}, "run_times": {"this_calculation": ["VASP, AM05 single point, 3 runs (4 atoms, light settings): from 10 s (400 k-points) to 26 s (75 k-points, spin-polarised) on 16 vCPUs, summing to 47 s.", "The learned potential PET-OMat, finite-difference Hessian to precondition DFT's relaxation, 3 runs (4 atoms): 12 to 13 s each on 4 vCPUs (AMD EPYC), summing to 37 s.", "VASP, AM05 relaxation, 3 runs (4 atoms, 3 steps): from 35 s (400 k-points) to 1.7 min (2,025 k-points) on 16 vCPUs (AMD EPYC), summing to 3.0 min.", "VASP, AM05 single point with band energies (4 atoms, 864 k-points, bands at 792 k-points): 41 s on 16 vCPUs (AMD EPYC).", "Together these used 73 vCPU-minutes."]}}